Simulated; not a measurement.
{"formula": "La3Rh4Ge4", "space_group": "Immm", "property": "phonon-limited electrical resistivity", "method": {"name": "An attempt at harmonic phonons and their coupling to the electrons by linear response in r²SCAN, without spin–orbit coupling, and then at the Boltzmann equation, whose result our own script scales to the converged plasma energy", "program": "dft", "known_error": "In our tests, several metals that have been made had an imaginary phonon in PBEsol, and of the 48 that didn't, three had one in r²SCAN."}, "notes": ["The DFT code relaxed the crystal again in r²SCAN, where its volume is the same. Linear response gave its harmonic phonons and their coupling to the electrons, on a mesh that stands for a supercell 20 Å wide. The electrons' smearing of 0.4 eV, with which the phonons were calculated, can hide a weak charge-density wave. For the sums over the Fermi surface, the phonons and their coupling were interpolated onto a much denser mesh."], "caution": "Some of these results are doubtful; see the notes after them.", "values": {"resistivity_300K_microohm_cm": null}, "structure": {"cell": {"a": 4.19, "b": 4.246, "c": 25.354}, "sites": [["La", "2a", 0, 0, 0], ["La", "4j", 0.5, 0, 0.3556], ["Rh", "4i", 0, 0, 0.2498], ["Rh", "4j", 0.5, 0, 0.1006], ["Ge", "4i", 0, 0, 0.4506], ["Ge", "4j", 0.5, 0, 0.1989]], "relaxed_in": "r²SCAN", "starting_structure": "a calculated one from the Materials Project"}, "ground_state": {"method": "r²SCAN", "program": "dft", "energy_above_hull_meV_per_atom": 0, "magnetic_order": "none"}, "notes_on_the_results": {"notes": ["No value is given. Its phonons are real at the calculated wavevectors but come out imaginary between them, as they do in a crystal that is nearly unstable, or on a mesh that is too coarse. There were 2 runs, in which the phonons' mesh, the k-points and the Fermi surface's mesh stood for supercells of the following widths. At 13, 38 and 101 Å, some phonons came out imaginary between the calculated wavevectors, and λ was 0.64. At 20, 39 and 117 Å, some phonons came out imaginary between the calculated wavevectors, and λ was 0.79. No larger mesh was tried, by our limits on a calculation's memory and time.", "The run's numbers follow all the same. They may be far off.", "By the Boltzmann equation, phonons give a perfect crystal 100 μΩ cm at 300 K, as the inverse of its mean conductivity. It is 93.0 along a, 71.5 along b and 192 along c.", "Carriers, in r²SCAN: a plasma energy of 2.84 eV, 0.52 states per eV per atom at the Fermi level, and a root mean square speed of 0.35 × 10⁶ m/s. The plasma energy is a root mean square over directions. It is 3.31 along a, 3.08 along b and 1.94 along c. The density of states is averaged over much less than 0.1 eV, and a mean over that range differs from it.", "Scattering: λ = 0.79, and λ_tr = 0.84 with each collision counted by how much it turns the current. Half of λ_tr comes from phonons under 8.3 meV. The lifetime, by Drude's formula, is 6.06 fs.", "In μΩ cm, the resistivity is 1207 λ_tr over the square of the plasma energy in eV, times 0.98 for how fully 300 K excites the phonons, and times 0.81 for the rest: the current favours the states that scatter least, and the bands change within kT of the Fermi level. With only the temperature and the phonons' excitation changed, as in Ziman's formula, it rises by 0.344% per K at 300 K, and falls to 21.5 μΩ cm at 77 K, where that formula errs high. Half of the resistivity at 77 K comes from phonons under 6.9 meV.", "The mean free path, weighted by the current, is 2.93 nm. That is so short that a real crystal's resistivity would begin to saturate, below this value. A square wire 8 nm wide along b, the best of three directions at right angles, would have 91.6 μΩ cm, if its walls scatter every electron diffusely. Wires in other directions may differ: in our two tests on cubic metals, they gave up to 7% more in NiAl, and about twice as much in ReO₃.", "By Drude's formula, the resistivity is scaled from the plasma energy on the Fermi surface's mesh to the converged one. The mean free path isn't scaled, and its change with the mesh isn't given. With an eighth of the points on the mesh for the Fermi surface, the resistivity comes out within 1%, and changes by up to 3% along single directions, and the wire's differs by 1%. The density of states on the mesh for the Fermi surface is 4% above the converged one, so λ is probably about as much too high. The figure that is given for the states at the Fermi level is the converged one, and not the mesh's. These numbers are from the run at 20, 39 and 117 Å. The phonons were calculated directly at none of the wavevectors that would double the primitive cell, so an instability there could be missed. The usual correction of the interpolated phonons, from a finer mesh of k-points, couldn't be had, so they are interpolated plainly, which can put λ a fifth or more off."]}, "run_times": {"this_property": ["r²SCAN single point, 2 runs (11 atoms): 16 s (49 k-points) and 17 s (400 k-points) on 4 vCPUs.", "r²SCAN relaxation (11 atoms, 200 k-points, 3 steps): 7 s on 16 vCPUs (AMD EPYC).", "r²SCAN DFPT electron–phonon coupling with its ground state, Boltzmann resistivity and Eliashberg equations, 2 runs (11 atoms): 56 min (200 k-points, 25-point q-mesh, 5,400-point fine k- and q-mesh) and 81 min (243 k-points, 9-point q-mesh, 4,608-point fine k- and q-mesh) on 60 vCPUs.", "Together these used 137 vCPU-hours."]}}